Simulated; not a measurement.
{"film": "amorphous In–Ga oxide (In:Ga = 1:1)", "defect": "one added Cl", "series": "Added Cl atoms in amorphous In–Ga oxide (In:Ga = 1:1), from site to site", "method": "Plane-wave PAW DFT in our DFT code, at the one k-point (¼, ¼, ¼) and at the film's own fixed lattice. r²SCAN found the structures, with the middle of a smooth cutoff at 330 eV in the searches and then at 540 eV. HSE06, DD-PBE0 and HISS are single points at those structures, at 510 eV. DD-PBE0 has 1/ε∞ = 0.275 of exact exchange, by the film's calculated ε∞, and HISS is a double range-separated hybrid. An even number of electrons was relaxed without spin, and then tested for a lower magnetic state in r²SCAN, but not in the hybrids. \"HSE06, relaxed\" is no single point, but has each structure converged again in HSE06. At each charge DFT relaxed starting structures about the site. Where a first round of those gave a form of the wanted sort, with an even number of electrons, a learned potential proposed more. The lowest form of that sort was taken, which needn't be the lowest in the cell. Where hops were searched, it then settled, step by step, into any lower minimum that it reaches with its charge kept, either over less than 0.2 eV or, if that minimum is no hop away, by a way no higher than its lowest hop. The film wasn't annealed about it. Only the ion Cl⁻ was searched, between the film's atoms or in the place of an O that it pushes out. The first starts lay within about 3.5 Å of the chosen O, and were followed wherever they relaxed to. A formation energy has the Fermi level at the same method's conduction edge, counts Cl from ½Cl₂ at rest, and has Kumagai and Oba's correction for a charge's images. The edges are from a 2×2×2 mesh through Γ. Electrons that spread over more than a quarter of the atoms are the band's, and give no value. Atoms' charges and spins, lengths and harmonic wavenumbers are r²SCAN's, the last with all but the defect's own atoms held. A free energy adds the ideal gases, those atoms' modes and an O₂'s spin states, less the chosen O's three modes for each O of the film that those atoms include or replace, and no other change in the film's vibrations or edges. To see whether the glass itself had relaxed, each of r²SCAN's forms was undone and relaxed, which can miss a gain. A form one hop away wasn't, and may include one. It's the end of a hop that was recorded, and others may end lower. In, Ga and Zn count as bonded to O, F or N within 2.65, 2.35 and 2.5 Å, and to Cl within 0.35 more. Two anions are bonded within 2.1 Å, or 2.3 with Cl. A metal's count of O leaves out an added O₂. Its bond to O is broken or made if it passes that length by 0.15 Å on both sides. Coordinates are in Å from the middle of the defect's anions, or from the O that has most of a lone hole, as are a form's distances to the chosen site and to other forms. The film's change leaves out any atom that is added or taken out, with its bonds.", "film's_making": "The film is modelled by 8 cubic, periodic and stoichiometric cells of 180 atoms, with no surface and no hydrogen of their own. A learned potential cooled each from a melt, at 10 K/ps from 1,900 to 700 K, at no pressure. r²SCAN relaxed the cells to zero pressure, though a cube keeps a shear stress of about 1 GPa, and aged them: it put a vacancy (neutral, and +2) or a proton at each O, or a hydride beside each metal atom, relaxed, undid that and relaxed again, and kept any form that was over 0.04 eV lower with no O–O or metal–metal bond. A wider search can still find lower ones. A sputtered or ALD film isn't made so, and its structure may differ.", "known_errors": "At 30 sites of ten such defects in three compositions, r²SCAN's search was repeated with up to twice the starts and other random shakes. Of their 55 forms, 51 kept their energy within 0.05 eV. The other four differed by 0.3 to 0.5 eV (20 to 35% of r²SCAN's mean gap), two each way, so a search can miss a lower form. In cells four times as large, relaxed again in r²SCAN at the lower cutoff and with no new search, 55 formation energies moved by 0.13 eV, and 39 levels by 0.12 (root mean squares; both about 9% of that gap). Those of charged added O, of two holes and of two trapped electrons moved by up to 0.5. At the same structures, 16 r²SCAN levels differed in VASP by 0.04 eV, and 47 formation energies by 0.08 (root mean squares; 3 and 6% of that gap).", "lab_check": "No energy or level of this defect in an amorphous film was compared with a measurement, so those and their trends with composition are unchecked. In crystals, the enthalpies of making ZnCl₂, GaCl₃ and InCl₃ from their metals' oxides and Cl₂, with O₂ given off, were compared with measured ones, at 298 K and with r²SCAN's harmonic modes. HSE06's were 0.06 eV off for each Cl (a root mean square; 25% of these small enthalpies), within our bar of 0.2 eV, r²SCAN's 28%, DD-PBE0's 24% and HISS's 9%. HSE06's changes between metals were off by 12% of the measured changes, within our bar of 50%. None has dispersion, which would lower these open crystals, so errors may cancel there. HSE06's gap of amorphous InGaZnO₄ is 21% under measured ones, and DD-PBE0's and HISS's are 8 to 9% over.", "cell": {"atoms": "In36 Ga36 O108", "side_Å": 13.21, "film's_density_g/cm³": 6.02}, "site": "cell 2, site 133, an O that was chosen at random, apart from its cell's others", "cell's_gap_eV": {"r²SCAN": 1.57, "HSE06": 2.59, "DD-PBE0": 3.52, "HISS": 3.54, "HSE06, relaxed": 2.65}, "calculated_static_permittivity_in_the_correction": 12.9, "charges": [{"charge": "−1", "starting_structures": "45", "it_is": "a chloride ion", "its_anions": [{"atom": "Cl", "its_metals_(and_how_many_O_each_has)": "Ga at 2.40 Å (4 O), Ga at 2.57 Å (4 O), In at 2.60 Å (5 O)", "Bader_charge_e": -0.66}], "from_the_chosen_site_Å": 4.79, "film's_change": {"furthest_move": "O by 0.67 Å", "move_over_0.5_Å": "3 O", "bonds_broken": "1 In–O", "bonds_made": "1 In–O and 2 Ga–O"}, "atoms_within_3.5_Å_xyz": "Cl 0.00 0.00 0.00; Ga 0.00 2.29 -0.71; Ga 1.08 -0.85 -2.17; In -1.49 0.72 2.00; O 1.84 -1.88 -0.66; O -1.53 -2.28 0.39; O 0.88 1.00 -2.48; O -0.78 2.60 1.11; O 1.67 2.49 0.28; O 0.47 0.90 2.84; O -1.73 2.07 -1.41; O -2.33 -0.57 -1.94; Ga 2.90 -0.87 0.85; In 0.34 -3.08 0.68; O 1.66 -1.98 1.99; Ga -3.09 0.76 -0.96; O -3.22 0.82 0.89; Ga 0.97 2.54 2.14", "its_own_atoms'_wavenumbers_cm⁻¹": [283, 245, 153], "formation_energy_eV": {"r²SCAN": -0.6, "HSE06": -0.53, "DD-PBE0": -0.98, "HISS": -1.11, "HSE06, relaxed": -0.58}, "of_which_the_images'_correction_in_r²SCAN_eV": 0.13, "to_add_for_a_free_energy_eV": {"against": "1 bar of Cl₂", "100 °C": 0.36}}], "note_on_the_runs": "A run of rough relaxations has up to four, with the time of all and the steps of the longest.", "run_times": ["rough r²SCAN relaxations of a search, in our DFT code, 13 runs (180 to 181 atoms): 130 to 3,175 s each on 4 vCPUs (AMD EPYC, Intel Xeon).", "relaxations with a learned potential, and not DFT (181 atoms): 8 s on one shared H100.", "r²SCAN relaxation and single point, in our DFT code, 3 runs (180 to 181 atoms): 187 to 311 s each on 8 vCPUs (AMD EPYC, Intel Xeon).", "single points in HSE06, DD-PBE0, HISS, with the search for lower states, in our DFT code (181 atoms): 50 s on one H100.", "HSE06 relaxation and single point, in our DFT code (181 atoms): 24 s on one H100.", "r²SCAN force constants by finite differences, in our DFT code, 2 runs (180 to 181 atoms): 207 to 269 s each on 8 vCPUs (AMD EPYC).", "the molecule Cl₂ in each method, with its modes, in our DFT code (2 atoms): 314 s on 8 vCPUs (Intel Xeon).", "rough r²SCAN relaxations of a search, in our DFT code (180 atoms): 43 s on 8 vCPUs (AMD EPYC).", "single points in HSE06, DD-PBE0, HISS, with the search for lower states, in our DFT code (180 atoms): 56 s on one H200.", "HSE06 relaxation and single point, in our DFT code (180 atoms): 21 s on one H200.", "single points in r²SCAN, HSE06, DD-PBE0, HISS, with the search for lower states, in our DFT code (180 atoms): 158 s on one H200.", "single points in HSE06, with the search for lower states, in our DFT code (180 atoms): 37 s on one H200."]}